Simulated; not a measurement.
{"formula": "SmVO3", "space_group": "P2_1/c", "property": "effective masses", "method": {"name": "r²SCAN+U without spin–orbit coupling or phonons, as the bare bands' conductivity masses, averaged over each edge's carriers at 300 K", "program": "Our DFT code and BoltzTraP2 26.3.1", "known_error": "We have no test on magnets or on bands as narrow as its electrons' and holes', whose masses depend strongly on the functional and the U, and whose real carriers often hop as small polarons."}, "notes": ["A carrier's mass is the harmonic mean over directions.", "The distance to the next band is the least at one k-point, among the states within 0.1 eV of the edge.", "Real 4f levels, which are left out, can lie within the gap, and then take the place of a band edge.", "The moments are held in their order, which a real crystal may have lost at 300 K. Another order, even of nearly the same energy, can halve or double a heavy mass.", "These masses can depend strongly on the U, and with the same U two codes differed by a quarter in one of our tests. Real carriers in such a crystal may hop as small polarons, which are left out.", "Coordinates of k are in the reciprocal axes of the conventional cell.", "The remaining notes are on the crystal's structure and ground state.", "Sm is calculated as trivalent, with its 4f electrons held in the core, so their moment and levels are left out. Its PAW file is pslibrary's, regenerated with an added f projector that was set by agreement with VASP.", "Sm's empty 4f level may really lie below the conduction band, and narrow the gap.", "In our tests on oxides, the gap in r²SCAN with a U missed measured ones by 0.5 eV on average, and was about as often too wide as too narrow.", "r²SCAN+U can choose the wrong magnetic order, or give one to a crystal that really has none.", "With a U, an order of the d orbitals can distort a crystal far more than it really does."], "caution": "Some of these results are doubtful; see the notes after them.", "structure": {"cell": {"a": 7.611, "b": 5.384, "c": 5.682, "beta": 90.17}, "sites": [["Sm", "4e", 0.2499, 0.018, 0.4362], ["V", "2a", 0, 0, 0], ["V", "2b", 0.5, 0, 0], ["O", "4e", 0.0497, 0.2022, 0.6953], ["O", "4e", 0.2502, 0.5965, 0.5288], ["O", "4e", 0.4483, 0.1925, 0.7068]], "relaxed_in": "r²SCAN+U (U = 1 eV on V)", "starting_structure": "a calculated one from the Materials Project"}, "values": {"electron_mass_mₑ": 6.3, "electron_masses_by_direction_mₑ": {"at 21° from the normal to the ab plane": 4.5, "at 16° from [10−1]": 7.0, "along b": 9.0}, "electron_density_of_states_mass_mₑ": 5.9, "effective_density_of_conduction_states_at_300_K_per_cm3": 3.6e+20, "conduction_bottom_at": "zone-boundary point k = (0, 0.5, 0.5)", "distance_to_the_next_conduction_band_of_its_spin_eV": 0.06, "hole_mass_mₑ": 8.4, "hole_masses_by_direction_mₑ": {"along c": 3.9, "along b": 13, "along a": 40}, "hole_density_of_states_mass_mₑ": 15, "effective_density_of_valence_states_at_300_K_per_cm3": 1.4e+21, "valence_top_at": "zone-boundary point k = (0.5, 0.5, −0.5)", "distance_to_the_next_valence_band_of_its_spin_eV": 0.01}, "ground_state": {"method": "r²SCAN+U", "program": "our DFT code", "energy_above_hull_meV_per_atom": 0, "magnetic_order_without_4f_moments": "antiferromagnetic"}, "notes_on_the_results": {"notes": ["The valence band comes within 0.02 eV of its top at the zone-boundary point k = (0, 0.5, 0.5) too.", "The gap of these bands, 1.38 eV, is well under HSE06's, 2.79, but HSE06 can overstate the gaps of such compounds, so either may be the nearer.", "The remaining notes are on the crystal's structure and ground state.", "The crystal's structure is within 0.1 Å of space group Pnma.", "The crystal's relaxation began in space group Pnma with 20 atoms in the primitive cell, and didn't keep that symmetry."]}, "run_times": {"this_property": ["Our DFT code, r²SCAN+U single point with band energies, 5 runs (20 atoms, 160 k-points, spin-polarised): from 26 s (bands at 98 k-points) to 4.4 min (bands at 122 k-points) on 16 vCPUs (Intel Xeon), summing to 8.4 min.", "BoltzTraP2, band interpolation and Boltzmann transport (20 atoms, 12 bands, 479 irreducible k-points): 9 s on 4 vCPUs (Intel Xeon).", "Together these used 2.2 vCPU-hours."]}}